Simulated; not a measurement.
{"formula": "PdAgZn4", "space_group": "F-43m", "property": "orbital make-up of the electronic states", "method": {"name": "r²SCAN, with Löwdin's projections of the states", "program": "our DFT code", "known_error": "In our tests on 61 crystals, our DFT code and VASP agreed within 0.05 eV on a centre and 1 point on a share nine times in ten, but another choice of orbitals often changes a share by 10 to 60% of itself, and typically moves a centre by 0.1 eV, or by 0.3 for an early metal's d and 0.7 for a metal's p."}, "notes": ["Our DFT code projects the states on free atoms' orbitals, made orthogonal by Löwdin's method, and our own script averages over energy, so counts and shares are approximate.", "A shell's centre is the mean energy of the middle 80% of its filled states, over all its element's atoms, and its marks are the means around their 10% and 90% points. Its count includes its share of the bonds, so a formally empty shell has one too.", "In our tests against measurement (in arXiv:1505.05245 and arXiv:2007.11150), r²SCAN put the d states of Zn and Cd 1.6 to 3.2 eV too high.", "Energies are from the Fermi level, and states are counted down to −12 eV, or −17 for Zn 3d. A shell may have gaps between its marks, so its centre is a mean and needn't be a level. Weight in a distant band can pull a mark far out, and the centre too.", "Densities of states are of both spins, and are converged to about 5%, except beside narrow peaks and in dips. Those at the Fermi level are averaged over about 0.1 eV, so beside a steep edge they take in its tail."], "caution": "Some of these results are doubtful; see the notes after them.", "structure": {"cell": {"a": 7.015}, "sites": [["Pd", "4a", 0, 0, 0], ["Ag", "4c", 0.25, 0.25, 0.25], ["Zn", "16e", 0.6252, 0.6252, 0.6252]], "relaxed_in": "r²SCAN", "starting_structure": "a calculated one from the Alexandria database"}, "values": {"filled_shells": {"Pd 4d": {"electrons_per_atom": 9.6, "centre_eV": -2.79, "lower_mark_eV": -4.6, "upper_mark_eV": -1.8}, "Ag 4d": {"electrons_per_atom": 9.9, "centre_eV": -5.0, "lower_mark_eV": -6.1, "upper_mark_eV": -3.7}, "Zn 3d": {"electrons_per_atom": 10.0, "centre_eV": -7.9, "lower_mark_eV": -8.6, "upper_mark_eV": -7.3}}, "states_at_the_fermi_level_per_eV_per_atom": 0.3, "mean_states_per_eV_per_atom_in_ranges_from_the_fermi_level": {"−1.5 to 0 eV": 0.27, "−0.3 to 0 eV": 0.33, "0 to 0.3 eV": 0.28, "0 to 1.5 eV": 0.18}, "shares_at_the_fermi_level_percent": {"Pd 4d": 11, "Ag 4d": 3, "Zn 3d": 1, "the rest": 85}, "states_at_the_fermi_level_per_eV_per_atom_of_its_element": {"Pd 4d": 0.19, "Ag 4d": 0.049, "Zn 3d": 0.007}}, "ground_state": {"method": "r²SCAN", "program": "our DFT code", "energy_above_hull_meV_per_atom": 82, "magnetic_order": "none"}, "notes_on_the_results": {"notes": ["Within 1.5 eV of the Fermi level the density of states, per eV and atom and averaged over about 0.1 eV, is highest (0.33) at −0.15 eV. Within 1.5 eV of the Fermi level it is lowest (0.11) at +1.40 eV.", "The rest of the states lies in shells that aren't named, such as most elements' outer s, or in no orbital, as between the atoms. At the Fermi level it is so large that the named shells are a poor description. Most metals' empty p shells aren't projected on, so their neighbours' counts and shares take in part of that weight."]}, "run_times": {"this_property": ["Our DFT code, r²SCAN single point with density of states (6 atoms, 9×9×9 k-mesh, 16×16×16 k-mesh for the density of states): 47 s on 4 vCPUs (Intel Xeon)."]}}